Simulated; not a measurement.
{"formula": "C5H8LiNO4", "space_group": "P2_12_12_1", "property": "Bader charges", "method": {"name": "r²SCAN+rVV10, with Bader's analysis of the density", "program": "our DFT code", "known_error": "In our tests on over 100 crystals, our DFT code's and VASP's mean charges of an element differed by 0.01 e in the median, and by about 0.3 e at most, in perchlorates, where our DFT code's match a calculation with all the electrons."}, "notes": ["Sites are numbered by element in the order of the structure's list, and are given only where an element's atoms differ by 0.05 e or more.", "A Bader charge is not an oxidation state: in a salt it's usually smaller, and in an alloy it also counts how the atoms share the space.", "Our own script averages the atoms' charges, and gives any maximum of the density on a bond between two like atoms of a non-metal or metalloid to those atoms.", "The remaining notes are on the crystal's structure and ground state.", "Another structure of this formula may hold other molecules, as an isomer does, and then isn't a form of the same compound.", "The gap in r²SCAN+rVV10 is typically 20 to 30% too narrow, by our tests."], "structure": {"cell": {"a": 5.19, "b": 7.972, "c": 15.326}, "sites": [["Li", "4a", 0.046, 0.2068, 0.1564], ["C", "4a", 0.0679, 0.933, 0.9456], ["C", "4a", 0.068, 0.7539, 0.9092], ["C", "4a", 0.0821, 0.2666, 0.6775], ["C", "4a", 0.1556, 0.5157, 0.5998], ["C", "4a", 0.233, 0.8778, 0.1978], ["O", "4a", 0.0385, 0.8446, 0.2435], ["O", "4a", 0.2126, 0.9785, 0.6692], ["O", "4a", 0.2377, 0.3539, 0.8985], ["O", "4a", 0.2379, 0.3504, 0.0782], ["N", "4a", 0.2213, 0.4242, 0.669], ["H", "4a", 0.0518, 0.7738, 0.7672], ["H", "4a", 0.0321, 0.1686, 0.5466], ["H", "4a", 0.0496, 0.9428, 1.0162], ["H", "4a", 0.0748, 0.4017, 0.8782], ["H", "4a", 0.1473, 0.53, 0.2127], ["H", "4a", 0.2402, 1.004, 0.9267], ["H", "4a", 0.2599, 0.7036, 0.8979], ["H", "4a", 0.2221, 0.3395, 0.9615]], "relaxed_in": "r²SCAN+rVV10", "starting_structure": "a measured one from the Crystallography Open Database"}, "values": {"mean_charges_e": {"Li": 0.9, "C": 0.72, "O": -1.31, "N": -1.32, "H": 0.26}, "charges_of_unlike_sites_e": {"C1": -0.03, "C2": 0.01, "C3": 0.36, "C4": 1.52, "C5": 1.75, "H1": 0.08, "H2": 0.02, "H3": 0.06, "H4": 0.64, "H5": 0.51, "H6": 0.07, "H7": 0.05, "H8": 0.63}, "mean_basin_volumes_Å3": {"Li": 3.0, "C": 7.0, "O": 17.3, "N": 14.0, "H": 4.6}}, "ground_state": {"method": "r²SCAN+rVV10", "program": "our DFT code", "energy_above_hull_meV_per_atom": 94, "magnetic_order": "none"}, "notes_on_the_results": {"notes": ["The remaining notes are on the crystal's structure and ground state.", "Its volume ends 6% smaller than in the measured structure from which it began. The calculation leaves out thermal and zero-point expansion.", "Another structure of this formula, a measured one (COD 7204677) in space group P1, lies 9 meV per atom below the crystal."]}, "run_times": {"this_property": ["Our DFT code, r²SCAN+rVV10 single point with Bader charges (76 atoms, 64 k-points): 62 s on 16 vCPUs (AMD EPYC)."]}}